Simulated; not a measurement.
{"formula": "Ti3Ru2", "space_group": "P4/mmm", "property": "relaxed structure and formation energy", "method": {"name": "r²SCAN", "program": "dft", "known_error": "On alloys and other crystals with few anions or none in our tests, it missed measured formation enthalpies by 0.05 eV per atom and volumes by 1.5% on average. Its competing phases and elements may have used any of our builds. Put on one zero, their energies agreed within 0.13 meV per atom in nine of ten, but about one magnetic run in fifty ended in another state."}, "notes": ["A learned potential took the relaxation's first steps, and DFT finished it. No distortion of lower symmetry was looked for, except any that an order of spins or orbitals brings, so the crystal may be unstable against one.", "The hull is built from a list of measured and predicted phases of these elements, in the same method. Most of those were relaxed by a learned potential and then loosely by DFT, which in a few left the potential's cell as it was.", "In our tests the cohesive energies of 22 transition metals missed by 0.4 eV per atom on average, and a compound carries its elements' errors in proportion.", "The states at the Fermi level are averaged over about 0.1 eV.", "A label such as Ti1 counts that element's sites, in the structure's order.", "The formation energy is relative to ω-Ti (lower in r²SCAN than its usual form) and hcp Ru."], "caution": "Some of these results are doubtful; see the notes after them.", "structure": {"cell": {"a": 3.066, "c": 15.89}, "sites": [["Ti", "1a", 0, 0, 0], ["Ti", "1d", 0.5, 0.5, 0.5], ["Ti", "2g", 0, 0, 0.1932], ["Ti", "2g", 0, 0, 0.3845], ["Ru", "2h", 0.5, 0.5, 0.0964], ["Ru", "2h", 0.5, 0.5, 0.2901]], "relaxed_in": "r²SCAN", "before_relaxation": {"source": "a calculated one from the Alexandria database", "space_group": "P4/mmm", "cell": {"a": 3.078, "c": 15.941}, "sites": [["Ti", "1a", 0, 0, 0], ["Ti", "1d", 0.5, 0.5, 0.5], ["Ti", "2g", 0, 0, 0.1941], ["Ti", "2g", 0, 0, 0.3861], ["Ru", "2h", 0.5, 0.5, 0.0968], ["Ru", "2h", 0.5, 0.5, 0.2911]]}}, "values": {"formation_energy_eV_per_atom": -0.663, "energy_above_hull_meV_per_atom": 25, "cohesive_energy_eV_per_atom": 5.99, "band_gap_eV": 0.0, "states_at_fermi_level_per_eV_per_atom": 0.63, "unenhanced_sommerfeld_coefficient_mJ_per_K2_per_mol_of_atoms": 1.49, "density_g_per_cm3": 7.69, "volume_Å3_per_atom": 14.94, "magnetic_order": "none", "dimensions_of_bonding": 3, "is_polar": false, "nearest_neighbours_Å": {"Ti–Ru": 2.64, "Ti–Ti": 2.84}, "neighbours": {"Ti1": "8 Ru at 2.65 Å and 6 Ti at 3.07 Å", "Ti2": "12 Ti (8 at 2.84 and 4 at 3.07 Å) and 2 Ru at 3.34 Å", "Ti3": "8 Ru at 2.66 Å and 6 Ti (1 at 3.04 and 5 at 3.07 Å)", "Ti4": "4 Ru at 2.64 Å and 9 Ti (4 at 2.84, 1 at 3.04 and 4 at 3.07 Å)", "Ru1": "8 Ti (4 at 2.65 and 4 at 2.66 Å) and 6 Ru (1 at 3.06, 4 at 3.07 and 1 at 3.08 Å)", "Ru2": "9 Ti (4 at 2.64, 4 at 2.66 and 1 at 3.34 Å) and 5 Ru (4 at 3.07 and 1 at 3.08 Å)"}, "lowest_mixture_of_other_formulas": [{"formula": "Ti2Ru", "space_group": "Cmcm", "share_of_atoms": 0.6, "formation_energy_eV_per_atom": -0.573, "structure_is_from": "OQMD"}, {"formula": "TiRu", "space_group": "Pm-3m", "share_of_atoms": 0.4, "formation_energy_eV_per_atom": -0.839, "structure_is_from": "the Materials Project"}], "energy_above_that_mixture_meV_per_atom": 17}, "notes_on_the_results": {"notes": ["The crystal lies 25 meV per atom above another structure of this formula, one from our own calculations in space group I4/mmm. That structure has a formation energy of −0.688 eV per atom and 14.8 Å³ per atom, and is listed with 5 atoms in its primitive cell. On its own mesh of k-points, that structure's gap is zero in r²SCAN.", "The relaxed crystal is itself among the listed phases, one from Alexandria.", "No lower state came from starting with parallel or opposed spins. The relaxation ended with a net 0.09 μB in its cell of 10 atoms, which counts as only a trace, so the final run had no spin."]}, "run_times": {"relaxation_and_ground_state": ["The learned potential PET-MAD, first guess at the structure, which DFT may not use (10 atoms): 14 s on 4 vCPUs (Intel Xeon).", "r²SCAN single point, 11 runs: from 7 s (10 atoms, 64 k-points, spin-polarised) to 2.2 min (20 atoms, 128 k-points, spin-polarised, light settings) on 4 vCPUs, summing to 7.0 min.", "r²SCAN relaxation (10 atoms, 288 k-points, spin-polarised, 6 steps): 16 s on 16 vCPUs (AMD EPYC).", "r²SCAN relaxation (10 atoms, 288 k-points, spin-polarised, 6 steps): 43 s on 4 vCPUs (AMD EPYC 9R45).", "r²SCAN single point with band energies (10 atoms, 324 k-points, bands at 162 k-points): 18 s on 4 vCPUs (AMD EPYC 9R45).", "Together these used 37 vCPU-minutes."]}}